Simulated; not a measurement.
{"formula": "Ba2LaF7", "space_group": "P2_1/c", "property": "spin–orbit splittings at the band edges", "method": {"name": "r²SCAN with spin–orbit coupling", "program": "dft", "known_error": "In our tests on 11 semiconductors with no atom heavier than tellurium, r²SCAN's split-off energies were typically 5% under the measured ones (in Carrier and Wei, arXiv:cond-mat/0403409), while its gaps are usually too narrow, and its spin splittings have had only one test against measurement (Sakano et al., arXiv:1205.3005)."}, "notes": ["The bands, and so the gap, were made self-consistent with spin–orbit coupling, with no atom moved.", "The crystal has an inversion, which with time reversal keeps every level twofold, so no band's spins are split.", "The remaining notes are on the crystal's structure and ground state.", "The gap of a halide in r²SCAN is typically 25 to 35% too narrow, by our tests."], "caution": "The crystal's structure or ground state is in some doubt; see the notes after the results.", "structure": {"cell": {"a": 5.538, "b": 13.332, "c": 8.917, "beta": 90.87}, "sites": [["Ba", "4e", 0.248, 0.0817, 0.3697], ["Ba", "4e", 0.2404, 0.7365, 0.3908], ["La", "4e", 0.2723, 0.0908, 0.8565], ["F", "4e", 0.0155, 0.2628, 0.3598], ["F", "4e", 0.0102, 0.093, 0.63], ["F", "4e", 0.248, 0.5708, 0.2349], ["F", "4e", 0.2506, 0.1596, 0.1033], ["F", "4e", 0.2829, 0.546, 0.5548], ["F", "4e", 0.5053, 0.0933, 0.6267], ["F", "4e", 0.499, 0.7578, 0.1421]], "relaxed_in": "r²SCAN", "starting_structure": "a guess, made by putting other elements into another crystal's structure, and relaxing or resizing it with learned potentials"}, "values": {"r²SCAN_gap_without_the_coupling_eV": 6.95, "r²SCAN_gap_with_the_coupling_eV": 6.87, "valence_top_at": "Γ", "conduction_bottom_at": "Γ", "valence_spin_splitting_meV": 0, "valence_spin_splitting_coefficient_α_eV_Å": 0, "conduction_spin_splitting_meV": 0, "conduction_spin_splitting_coefficient_α_eV_Å": 0}, "ground_state": {"method": "r²SCAN", "program": "dft", "energy_above_hull_meV_per_atom": 25, "magnetic_order": "none"}, "notes_on_the_results": {"notes": ["Without the coupling, neither edge is a threefold level that lies clear of the other bands, so no split-off energy is given.", "The remaining notes are on the crystal's structure and ground state.", "The crystal's relaxation moved far from the starting structure."]}, "run_times": {"this_property": ["r²SCAN+SOC single point with band energies (40 atoms, 16 k-points, with a search for the band edges over many further k-points): 38 s on 16 vCPUs (AMD EPYC)."]}}